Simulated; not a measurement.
{"film": "amorphous In–Si oxide (In:Si = 5:1)", "defect": "one H in an oxygen vacancy", "series": "Single H atoms in oxygen vacancies in amorphous In–Si oxide (In:Si = 5:1), from site to site", "method": "Plane-wave PAW DFT in our DFT code, at the one k-point (¼, ¼, ¼) and at the film's own fixed lattice. r²SCAN found the structures, with the middle of a smooth cutoff at 330 eV in the searches and then at 540 eV. HSE06, DD-PBE0 and HISS are single points at those structures, at 510 eV. DD-PBE0 has 1/ε∞ = 0.274 of exact exchange, by the film's calculated ε∞, and HISS is a double range-separated hybrid. An even number of electrons was relaxed without spin, and then tested for a lower magnetic state in r²SCAN, but in the hybrids only at saddles with a narrow gap. \"HSE06, relaxed\" is no single point, but has each structure converged again in HSE06. At each charge DFT relaxed starting structures about the site, and for a full shell that stayed there a learned potential proposed more. The lowest form at the site was taken, which needn't be the lowest in the cell. Where hops were searched, it then settled, step by step, into any lower minimum that it reaches with its electrons kept, either over less than 0.2 eV or, if that minimum is no hop away, by a way no higher than its lowest hop. Values are for the settled form unless they say otherwise. Only forms with the H on metal were searched, and a hydroxyl beside trapped electrons may lie lower, as one did by 1.1 eV in r²SCAN in a cell of amorphous SnO₂. Further electrons count as the defect's if a metal within 4.2 Å of the H has a good share of them, so their trap may be a new bond beside it. Some starts at −1 moved metals, an O or the H by 1 to 3 Å to make room for one, and how fast such a form arises is unknown. The learned potential followed up only the first round of those starts, and only where that gave a new or lower form. A formation energy has the Fermi level at the conduction edge, counts O from ½O₂ and H from ½H₂ at rest, and has Kumagai and Oba's correction for a charge's images. A level (q/q′) is the Fermi level at which those charges tie. Levels are counted from the same method's conduction edge in the perfect cell, with its atoms at rest, so a negative one is in the gap and a positive one in the band. That edge is at Γ, from a 2×2×2 mesh. Electrons that spread over more than a quarter of the atoms are the band's, and give no value. Atoms' shares and charges, lengths and harmonic wavenumbers are r²SCAN's. A free energy adds the ideal gas and three modes for each atom that comes or goes, and no other change in the film's vibrations or edges. To see whether the glass itself had relaxed, each full shell's form was undone, with any missing O put back in the best of up to 25 holes. A form one hop away wasn't, and may include such a gain. It's the end of one of the lowest few hops, and others may end lower. A metal counts as bonded to O and to H within 2.65 and 2.45 Å for In and 2.15 and 1.95 Å for Si. A bond to O is broken or made if it passes that by 0.15 Å on both sides. Coordinates are in Å from the O, the vacant site, the H or the middle of two H.", "film's_making": "The film is modelled by 6 cubic and periodic cells of 155 atoms, with no surface and no hydrogen of their own. They're fully oxidised (In at +3, Si at +4), so no cation dopes them, and they have no carriers. A learned potential cooled each from a melt, at 30 K/ps from 1,900 to 700 K, at no pressure. Its cations began mixed at random, and cells so small can't show whether they would separate. r²SCAN relaxed the cells to zero pressure, though a cube keeps a shear stress, mostly of 1 to 2 GPa, and aged them: it put a vacancy (neutral, and +2) or a proton at each O, or a hydride beside each metal atom, relaxed, undid that and relaxed again, and kept forms that were over 0.04 eV lower with no O–O or metal–metal bond. A wider search can still find lower ones. A sputtered or ALD film isn't made so, and its structure may differ.", "known_errors": "A random sample of defects was repeated, across some tens of amorphous oxides of In or Sn with various other cations. At the same structures, 34 r²SCAN levels differed in VASP by 0.03 eV, and 70 formation energies by 0.05 (root mean squares; 2 and 4% of the gap). From each method's conduction edge, 136 levels lay on average 0.53 eV higher in r²SCAN than in the RPA with G₀W₀'s edge, and 0.38 higher in HSE06 (20 and 14% of G₀W₀'s gap). DD-PBE0's and HISS's differed from the RPA's by 2 and 4% of it (root mean squares), though their gaps are 19 and 23% wider. None of those was a one-electron level, or that of a hydroxyl's own search. The following tests are of the same methods in amorphous In–Ga–Zn oxides, and not in this film. At 34 sites r²SCAN's search was repeated with twice the effort and another seed. Of their 60 forms, 49 kept their energy within 0.05 eV. Seven came out lower, by up to 0.4 eV (about 30% of r²SCAN's gap), and four higher, by up to 0.75. Forms in five compositions were relaxed again in cells eight times as large, in r²SCAN at the lower cutoff and with no new search. Some bare vacancies then gave their electrons to the band, and fell by 0.4 to 1.5 eV (30% of r²SCAN's gap or more), so the small cell can hold forms that a film wouldn't. They were all three neutral ones whose filled level lay within 0.3 eV of the conduction edge, three of 13 from there to 0.7, and seven of nine at +1 within 0.6, but none of 13 deeper forms. With electrons kept at the defect, 39 levels moved by 0.05 eV (root mean square; 4% of that gap), and 81 formation energies by 0.06, but 20 others, in which more than five atoms move over 0.5 Å, by 0.18 (15%). Those tests were made before starts that rearrange the film were added at −1. With about twice the starts, that form's energy then stayed within 0.05 eV at 11 of 16 sites, fell at two, by up to 0.7 eV (about half of r²SCAN's gap), and rose at three, by up to 0.5. In cells eight times as large, 20 forms with two electrons trapped beside one H were relaxed again too. Five of the nine whose filled level lay over r²SCAN's conduction edge or within 0.3 eV of it gave them to the band, but none of 11 deeper ones. With their electrons kept, their levels moved by 0.05 eV (root mean square; 3% of r²SCAN's gap).", "lab_check": "Nothing that this method gives for defects in this film has been checked against measurements. Against six measured amorphous oxides with Sn or Mg, HSE06's gaps were on average 31% too narrow, and HISS's and DD-PBE0's 12 and 15% off (root mean squares). What follows is of the same method in oxides of In, Ga and Zn alone. We found no measured thermodynamic level or formation energy of this defect in an amorphous film, so those and their trends with composition are unchecked. In crystalline ZnO, r²SCAN makes H on an O site a shallow donor, as is observed. Five of hydrogen's harmonic wavenumbers in crystalline ZnO and In₂O₃ were 5.3% from measured ones in r²SCAN (root mean square, with the stretches' anharmonicity taken out), which just misses our bar of 5%. This defect's two were 8% low and 5% high. HSE06's gap of amorphous InGaZnO₄ is 21% under measured ones, and DD-PBE0's and HISS's are 8 to 9% over.", "cell": {"atoms": "In50 Si10 O95", "side_Å": 12.66, "film's_density_g/cm³": 6.14}, "site": "cell 4, site 118 (In4), an O that was chosen at random, apart from its cell's others", "that_O_in_the_perfect_film": {"its_metals_(and_how_many_O_each_has)": "In at 2.09 Å (5 O), In at 2.19 Å (6 O), In at 2.20 Å (6 O), In at 2.62 Å (6 O)", "Bader_charge_e": -1.3, "electron's_potential_energy_over_the_mean_at_O_eV": 0.33, "atoms_within_3.5_Å_xyz": "O 0.00 0.00 0.00; In 2.07 0.32 -0.01; In -0.53 1.90 0.95; In -1.08 -0.54 -1.84; In -2.32 -0.69 1.01; O -2.59 0.56 -0.70; O -1.53 0.69 2.30; O 1.64 2.36 0.05; O 2.21 0.05 2.12; O -2.12 -2.17 -0.53; O -1.01 -2.15 2.07; O 0.60 -1.28 -2.83; In 0.79 -1.41 2.78; O 2.90 -1.20 -1.07; O -0.92 3.18 -0.62; O -0.93 1.24 -3.04"}, "cell's_gap_eV": {"r²SCAN": 1.21, "HSE06": 2.25, "DD-PBE0": 3.18, "HISS": 3.22, "HSE06, relaxed": 2.38}, "calculated_static_permittivity_in_the_correction": 13.7, "charges": [{"charge": "+1", "starting_structures": "26", "hydrogen_is": "H on metal", "hydrogen": [{"nearest_O_Å": 2.613, "its_metals": "In at 1.77 Å (3 O)", "Bader_charge_e": -0.43}], "from_the_chosen_site_Å": 0.19, "film's_change": {"furthest_move": "O by 0.74 Å", "move_over_0.5_Å": "1 O", "bonds_broken": "1 In–O", "bonds_made": "1 In–O"}, "atoms_within_3.5_Å_xyz": "H 0.00 0.00 0.00; In 1.74 0.32 0.00; In -1.33 -0.50 -2.09; In -0.48 2.29 1.09; O -2.43 0.70 -0.67; In -2.35 -0.51 1.05; O -1.24 0.79 2.23; O 1.62 2.39 0.12; O 0.61 -1.11 -2.61; O -2.08 -2.01 -0.51; O -0.97 -1.96 2.09; O 2.20 0.24 2.12; In 0.82 -1.24 2.88; O 2.96 -0.95 -0.98; O -0.91 1.40 -2.98", "H's_wavenumbers_cm⁻¹": [1656, 633, 475], "formation_energy_eV": {"r²SCAN": 2.93, "HSE06": 2.88, "DD-PBE0": 3.31, "HISS": 3.55, "HSE06, relaxed": 2.96}, "of_which_the_images'_correction_in_r²SCAN_eV": 0.12, "a_lower_form_one_hop_away": {"hop": "from H on metal to a hydroxyl", "barrier_in_r²SCAN_eV": 0.87, "formation_energy_eV": {"r²SCAN": 2.36, "HSE06": 2.26, "DD-PBE0": 2.73, "HISS": 3.18, "HSE06, relaxed": 2.34}}, "to_add_for_a_free_energy_eV": {"for its O, against 0.2 bar of O₂": {"100 °C": -0.38}, "for its H, against 0.05 bar of H₂": {"100 °C": 0.28, "250 °C": 0.4}, "note": "Those two gases can't be in equilibrium together. In H₂, water sets a far lower potential for O, which wasn't calculated."}}, {"charge": "0", "starting_structures": "3, of which 3 gave electrons to the conduction band", "no_form": "r²SCAN found none here, and the hybrids weren't tried."}, {"charge": "−1", "starting_structures": "68, of which 47 gave electrons to the conduction band and 4 trapped their charge elsewhere in the film", "hydrogen_is": "H on metal", "hydrogen": [{"nearest_O_Å": 2.39, "its_metals": "In at 1.88 Å (4 O), In at 1.98 Å (3 O), In at 2.42 Å (5 O)", "Bader_charge_e": -0.49}], "trapped_electrons": {"of_the_highest_filled_level": "In with 3 O has 24% (and gains 0.92 e), In with 4 O has 8% (and gains 0.23 e)", "closest_of_those_metals": "In–In at 2.85 Å, against 3.18 in the perfect film"}, "from_the_chosen_site_Å": 2.22, "film's_change": {"furthest_move": "In by 1.19 Å", "move_over_0.5_Å": "2 In and 1 O", "bonds_broken": "3 In–O", "bonds_made": "2 In–O"}, "atoms_within_3.5_Å_xyz": "H 0.00 0.00 0.00; In -0.11 0.19 1.87; In 0.04 1.62 -1.13; O -0.29 -1.87 -1.46; In 2.10 -1.11 -0.46; O 1.76 -0.95 1.61; O -2.14 -0.30 1.41; O 1.85 0.72 -1.73; O 1.18 1.84 1.68; In -2.11 -1.85 -0.21; O -0.78 -2.83 1.19; O -0.53 0.62 -3.15; O -3.21 -0.34 -1.24", "H's_wavenumbers_cm⁻¹": [1392, 957, 688], "trapped_electrons'_Kohn–Sham_level_eV": {"r²SCAN": 0.06, "HSE06": -0.43, "DD-PBE0": -1.24, "HISS": -0.89, "HSE06, relaxed": -0.7}, "formation_energy_eV": {"r²SCAN": 4.73, "HSE06": 4.28, "DD-PBE0": 3.94, "HISS": 4.35, "HSE06, relaxed": 4.25}, "of_which_the_images'_correction_in_r²SCAN_eV": 0.1, "to_add_for_a_free_energy_eV": {"for its O, against 0.2 bar of O₂": {"100 °C": -0.38}, "for its H, against 0.05 bar of H₂": {"100 °C": 0.3}, "note": "Those two gases can't be in equilibrium together. In H₂, water sets a far lower potential for O, which wasn't calculated."}}], "level_(+1/−1)_from_the_conduction_edge_eV": {"r²SCAN": 0.9, "HSE06": 0.7, "DD-PBE0": 0.32, "HISS": 0.4, "HSE06, relaxed": 0.65}, "that_level_with_the_lower_forms_one_hop_away_eV": {"r²SCAN": 1.19, "HSE06": 1.01, "DD-PBE0": 0.61, "HISS": 0.59, "HSE06, relaxed": 0.96}, "stable_charge_at_the_conduction_edge,_before_any_hop": {"r²SCAN": "+1", "HSE06": "+1", "DD-PBE0": "+1", "HISS": "+1", "HSE06, relaxed": "+1"}, "those_methods_agree_on_it": true, "formation_energy_of_this_site's_vacancy_with_no_H,_before_any_settling_elsewhere,_by_charge_eV": {"+2": {"r²SCAN": 3.24, "HSE06": 3.38, "DD-PBE0": 4.21, "HISS": 4.49, "HSE06, relaxed": 3.5}, "0": {"r²SCAN": 3.01, "HSE06": 2.75, "DD-PBE0": 2.83, "HISS": 3.27, "HSE06, relaxed": 2.78}}, "energy_of_filling_it_from_H₂,_for_each_H,_with_electrons_at_the_conduction_edge_eV": {"from charge 0 to +1": {"r²SCAN": -0.08, "HSE06": 0.13, "DD-PBE0": 0.48, "HISS": 0.29, "HSE06, relaxed": 0.18}, "from charge +2 to +1": {"r²SCAN": -0.32, "HSE06": -0.49, "DD-PBE0": -0.9, "HISS": -0.94, "HSE06, relaxed": -0.54}}, "notes": ["At charge −1, in r²SCAN, the highest filled level lies over the conduction edge or within 0.3 eV of it, so in a larger cell the band may take its electrons."], "note_on_the_runs": "A run of rough relaxations has up to four, with the time of all and the steps of the longest.", "run_times": ["rough r²SCAN relaxations of a search, in our DFT code, 32 runs (155 atoms): 63 to 1,687 s each on 4 vCPUs (AMD EPYC, Intel Xeon).", "relaxations with a learned potential, and not DFT, 2 runs (155 atoms): 7 to 9 s each on one shared H100.", "r²SCAN relaxation and single point, in our DFT code, 3 runs (155 atoms): 314 to 601 s each on 8 vCPUs (Intel Xeon).", "single points in HSE06, DD-PBE0, HISS, with the search for lower states, in our DFT code, 3 runs (155 atoms): 36 to 39 s each on one H100.", "HSE06 relaxation and single point, in our DFT code, 3 runs (155 atoms): 20 to 21 s each on one H100.", "r²SCAN force constants by finite differences, in our DFT code, 3 runs (155 atoms): 195 to 381 s each on 8 vCPUs (AMD EPYC, Intel Xeon).", "the molecule O₂ in each method, in our DFT code (2 atoms): 195 s on 8 vCPUs (AMD EPYC).", "the molecule H₂ in each method, in our DFT code (2 atoms): 158 s on 8 vCPUs (AMD EPYC).", "single points in r²SCAN, HSE06, DD-PBE0, HISS, with the search for lower states, in our DFT code (155 atoms): 109 s on one H100.", "single points in HSE06, with the search for lower states, in our DFT code (155 atoms): 34 s on one H100."]}